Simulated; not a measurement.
{"formula": "Ti4Ni2O", "space_group": "Fd-3m", "property": "the elastic constants, and the bulk, shear and Young's moduli", "method": {"name": "small strains, starting from the crystal as relaxed in BLYP", "program": "our DFT code", "run_in": "BLYP", "as_run": ["Our DFT code strained the relaxed crystal, in BLYP."], "in_general": "The cell is strained slightly along each independent direction, its atoms are relaxed, and the elastic constants are read from the stresses, in the ground state's own method and magnetic order. The moduli are Hill's means for a dense polycrystal at 0 K. They say how a perfect crystal gives at first, and nothing of when it yields or breaks. Our DFT code, VASP or ABINIT gives the forces and stresses, and our own scripts fit the constants to them. Outside our DFT code they also relax the atoms, and they correct VASP's stress for its cutoff."}, "notes": ["Our DFT code strained the relaxed crystal, in BLYP."], "structure": {"origin_choice": 2, "cell": {"a": 11.455}, "sites": [["Ti", "16c", 0, 0, 0], ["Ti", "48f", 0.4431, 0.125, 0.125], ["Ni", "32e", 0.2131, 0.2131, 0.2131], ["O", "16d", 0.5, 0.5, 0.5]], "relaxed_in": "BLYP", "starting_structure": "a measured one from the Crystallography Open Database"}, "values": {"bulk_modulus_in_GPa": 156, "shear_modulus_in_GPa": 62, "Young's_modulus_in_GPa": 165}, "notes_on_the_results": {"notes": ["Elastic constants in GPa (atoms relaxed under strains of about 2%): C₁₁ = 244, C₁₂ = 113, C₄₄ = 60.3.", "A polycrystal, by Hill's mean: bulk modulus 156 GPa, shear modulus 62.3 GPa, Young's modulus 165 GPa, Poisson's ratio 0.32."]}, "run_times": {"this_calculation": ["Our DFT code, BLYP relaxation in a fixed cell for the elastic constants, 3 runs (28 atoms, 9×9×9 k-mesh, spin-polarised): from 3.4 min (3 steps) to 24 min (5 steps) on 16 vCPUs (AMD EPYC), summing to 51 min."]}}